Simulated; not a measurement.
{"formula": "Ta3N5", "space_group": "Cmcm", "property": "point defect", "of": {"defect": "Zr on Ta's site", "site": ["Ta", "4c", 0, 0.1968, 0.25]}, "method": {"name": "HSE06 supercell at one k-point, with the atoms relaxed from where r²SCAN left them after a search in PBEsol, and corrected for its size, with r²SCAN's changes of energy in a larger supercell of 160 atoms", "program": "VASP 6.6.1, with our DFT code for the band gap and the permittivities, and pydefect 0.10.1 for the correction", "known_error": "Only two deep acceptors' levels were checked, which were 0.06 and 0.13 eV deeper than measured; those tests had no larger supercell and no relaxation in the hybrid. This method failed a later check on impurities of many sorts, though it would have passed without the cases in Ge. It missed 11 of 52 measured levels, and we allowed at most a fifth. With each missed one put at a band edge, it was off by 17% of the gap on average, and a guess of mid-gap by 24%. That leaves out 54 more, which it hadn't settled or hadn't been run for. Of the 33 in hosts other than Ge it missed 2, and was off by 9%, against that guess's 24%."}, "notes": ["Where Zr has a partly filled d or f shell, its levels are less sure, since its starting structures and spins come from semilocal functionals, and a hybrid too can misplace such a shell.", "This Zr has no valence electron left to give once the defect's charge is −1, so at +3 the further holes are on the host's atoms. Only the nearest neighbours are listed, so longer bonds may be left out. An element's sites are numbered in the order in which the structure lists them.", "The remaining notes are on the crystal's structure and ground state.", "The gap in r²SCAN is typically 20 to 30% too narrow, by our tests."], "caution": "Some of these results are doubtful; see the notes after them.", "values": {"host_band_gap_eV": 2.24, "stable_charges": [3, -1], "transition_levels": [{"charges": "+3/-1", "above_valence_band_eV": 0.78, "below_conduction_band_eV": 1.46}]}, "structure": {"cell": {"a": 3.873, "b": 10.26, "c": 10.296}, "sites": [["Ta", "4c", 0, 0.1968, 0.25], ["Ta", "8f", 0, 0.1334, 0.56], ["N", "4c", 0, 0.7631, 0.25], ["N", "8f", 0, 0.047, 0.1188], ["N", "8f", 0, 0.3079, 0.0741]], "relaxed_in": "r²SCAN", "starting_structure": "a measured one from the Crystallography Open Database"}, "ground_state": {"method": "r²SCAN", "program": "our DFT code", "energy_above_hull_meV_per_atom": 0, "magnetic_order": "none"}, "notes_on_the_results": {"notes": ["Charges from +3 to −1 were calculated, in a supercell of 80 atoms whose images lie 10.3 Å apart. There, at one mean-value k-point, away from Γ, VASP relaxed 48 defect structures with PBEsol, and then, with r²SCAN, the best at each charge that the defect held. A relaxation stops, often at its first step in the second functional, once it is predicted to gain under 4 meV more in the first or 8 meV in the second, and that gain is counted. One that runs out of steps may have up to 50 meV left. The size correction (after Kumagai and Oba) uses a static permittivity of 33 to 56 by axis. Each of two sites of Ta had its own search through the charges. The numbers here are for the site Ta1, on which the defect costs least in r²SCAN, to within 0.05 eV, at a charge of +3.", "VASP then relaxed the perfect cell and five of the defect's structures in HSE06, on the same lattice. The perfect cell's atoms moved by up to 0.01 Å, which gained 0.02 eV, and the defect's structures were given the same moves beforehand. The valence-band top is the perfect cell's highest level, moved by r²SCAN's step from its k-point to the true top, and the gap of 2.2 eV is HSE06's by our DFT code. These values leave out spin–orbit coupling, which hardly changes the ground state's gap.", "With r²SCAN, VASP also relaxed the states that are stable or nearly so in a larger supercell, of 160 atoms whose images lie 12.9 Å apart, and corrected them likewise. That changed their energies by −0.45 eV at +3, −0.38 eV at +2, −0.32 eV at +1, −0.25 eV at 0 and 0.00 eV at −1. HSE06 wasn't run in that cell, and its energies at those charges are given the same changes. A still larger cell might move a level by up to as much again, either way.", "As the Fermi level rises through the gap, the defect's charge goes from +3 to −1. (+3/−1) lies 0.78 eV above the valence-band top and 1.46 eV below the conduction-band bottom. It takes more than one electron at once (negative U), and there the charge +2 lies 0.33 eV higher, +1 lies 0.92 eV higher and 0 lies 0.77 eV higher by a hydrogen-like estimate.", "Counting from the valence-band top, the study from r²SCAN's energies, in the same gap, has (+3/−1) at 0.67 eV.", "At a charge of −1, it has 6 N at 2.12 to 2.21 Å, where Ta had 6 N at 2.05 to 2.13 Å. At a charge of +3, it has 6 N at 2.10 to 2.16 Å, where Ta had 6 N at 2.05 to 2.13 Å, and 2 N atoms have moved 0.8 Å off their sites, and two N have formed a bond of 1.23 Å.", "The defect's own relaxation in HSE06 gained 0.05 eV at +3, 0.04 eV at +2, 0.01 eV at +1, 0.01 eV at 0 and 0.00 eV at −1.", "The levels on the other site are only for information, and are from r²SCAN's energies in the first supercell, counted from HSE06's valence-band top. On Ta2 it costs 0.19 eV more in mid-gap, and has (0/−1) shallow, under 0.01 eV from the valence-band top by a hydrogen-like model.", "The functionals r²SCAN, HSE06 and DD-RSH-CAM agree that this defect can turn positive (a donor level) or negative (an acceptor level), and that it is stable at a charge of +3 and −1. A level counts here however deep it is, and needn't dope the crystal. The one level that can be compared is (+3/−1): r²SCAN, HSE06 and DD-RSH-CAM put it 30%, 35% and 38% of the way up their gaps, and differ by 8% of the gap. These results aren't independent: each hybrid starts from r²SCAN's structures and spins and tries no other charge, and r²SCAN takes HSE06's band edges.", "Across a series of dopants on Ta's site in this crystal, r²SCAN and HSE06 agree on the trend of the levels that both give as values. Among 7 dopants, 10 pairs of those levels have the same charges and lie at least 5% of the gap apart in some functional, and both put 10 of these pairs in the same order. That leaves out any level that one of them doesn't settle, on which they may agree less. On whether a dopant can turn positive, negative, both or neither anywhere in the gap, they agree for 10 of the 10 whose stable charges both give. DD-RSH-CAM has too few of those levels to be compared."]}, "run_times": {"this_property": ["Our DFT code, r²SCAN single point (16 atoms, 48 k-points): 7 s on 4 vCPUs (AMD EPYC).", "Our DFT code, HSE06 single point with band energies (16 atoms, 81 k-points, bands at 10 k-points): 2.4 min on 16 vCPUs (AMD EPYC).", "Our DFT code, r²SCAN single point with band energies (16 atoms, 96 k-points, bands at 4 k-points): 10 s on 4 vCPUs (AMD EPYC).", "Our DFT code, r²SCAN DFPT Γ-point phonons, permittivity and Born charges with their ground state (16 atoms, 80 k-points, further k-points of its own for the field's response): 58 s on 16 vCPUs (Intel Xeon).", "pydefect, finite-size charge corrections, 64 runs: 1 to 5 s each on 4 vCPUs (AMD EPYC), summing to 2.5 min.", "Its runs, timed or not, include those on the perfect crystal, and the semilocal search for the defect's structures."]}}